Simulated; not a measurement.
{"formula": "VW6Mo", "space_group": "P4/mmm", "property": "electric field gradients and quadrupole couplings", "method": {"name": "r²SCAN", "program": "dft", "known_error": "In our tests on 74 crystals, 83 quadrupole couplings of various elements lay typically 10% from the measured ones, and within 25% four times in five, though small ones can be far off."}, "notes": ["The gradients are for atoms at rest. Vzz is the tensor's principal value of largest size. A coupling is the size of eQVzz/h, for the isotope's tabulated quadrupole moment Q (Stone, IAEA, INDC(NDS)-0833, 2021). A site's number counts its element's sites in the structure's order.", "Spin–orbit coupling is left out, which can move the gradients at and beside W. In our tests it moved some heavy elements' by next to nothing, and Bi's in Bi₂Se₃ by over half.", "We haven't compared a gradient at W1, W2 and W3 with measurement, so the known error doesn't cover it."], "caution": "Some of these results are doubtful; see the notes after them.", "structure": {"cell": {"a": 4.446, "c": 6.287}, "sites": [["V", "1a", 0, 0, 0], ["W", "1b", 0, 0, 0.5], ["W", "1c", 0.5, 0.5, 0], ["W", "4i", 0, 0.5, 0.2477], ["Mo", "1d", 0.5, 0.5, 0.5]], "relaxed_in": "r²SCAN", "starting_structure": "a calculated one from the Open Quantum Materials Database"}, "values": {"sites": {"V": {"Vzz_1e21_V_per_m2": -0.27, "asymmetry": 0.0, "Vzz_axis": "along c", "isotope": "51V", "quadrupole_coupling_size_MHz": 0.341, "highest_NQR_line_MHz": 0.073}, "W1": {"Vzz_1e21_V_per_m2": -1.71, "asymmetry": 0.0}, "W2": {"Vzz_1e21_V_per_m2": 1.77, "asymmetry": 0.0}, "W3": {"Vzz_1e21_V_per_m2": 0.85, "asymmetry": 0.63}, "Mo": {"Vzz_1e21_V_per_m2": 0.51, "asymmetry": 0.0, "isotope": "95Mo", "quadrupole_coupling_size_MHz": 0.273, "highest_NQR_line_MHz": 0.082}}}, "ground_state": {"method": "r²SCAN", "program": "dft", "energy_above_hull_meV_per_atom": 1, "magnetic_order": "none"}, "notes_on_the_results": {"notes": ["By Löwdin's projections, V's d orbitals hold 3.91 electrons, and dxy + dx²−y² − (dxz + dyz)/2 − dz² is −0.01, with z along the axis of Vzz. These counts move charge from anions to cations, so they compare only between sites with like neighbours, and to about 0.03 electron. A positive imbalance makes Vzz more positive, but uneven p orbitals, which aren't counted, often outweigh it.", "At W1, W2, W3 and Mo, a coarser mesh of k-points may change the gradient by up to a quarter, or by 0.04 × 10²¹ V/m² where it is small."]}, "run_times": {"this_property": ["r²SCAN single point with electric field gradients (8 atoms, 2,916 k-points): 15 s on 16 vCPUs (AMD EPYC).", "r²SCAN single point with electric field gradients (8 atoms, 1,372 k-points): 26 s on 4 vCPUs (AMD EPYC).", "r²SCAN single point (8 atoms, 720 k-points): 17 s on 4 vCPUs (AMD EPYC).", "Together these used 6.9 vCPU-minutes."]}}